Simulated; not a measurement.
{"formula": "Sr2NiGa3Ge4", "space_group": "P-4m2", "property": "orbital make-up of the electronic states", "method": {"name": "r²SCAN, with Löwdin's projections of the states", "program": "our DFT code", "known_error": "In our tests on 61 crystals, our DFT code and VASP agreed within 0.05 eV on a centre and 1 point on a share nine times in ten, but another choice of orbitals often changes a share by 10 to 60% of itself, and typically moves a centre by 0.1 eV, or by 0.3 for an early metal's d and 0.7 for a metal's p."}, "notes": ["Our DFT code projects the states on free atoms' orbitals, made orthogonal by Löwdin's method, and our own script averages over energy, so counts and shares are approximate.", "A shell's centre is the mean energy of the middle 80% of its filled states, over all its element's atoms, and its marks are the means around their 10% and 90% points. Its count includes its share of the bonds, so a formally empty shell has one too.", "Energies are from the Fermi level, and states are counted down to −12 eV, or −17 for Ga 4s, Ga 4p, Ge 4s and Ge 4p. A shell may have gaps between its marks, so its centre is a mean and needn't be a level. Weight in a distant band can pull a mark far out, and the centre too.", "Densities of states are of both spins, and are converged to about 5%, except beside narrow peaks and in dips. Those at the Fermi level are averaged over about 0.1 eV, so beside a steep edge they take in its tail.", "The rest of the states lies in shells that aren't named, such as most elements' outer s, or in no orbital, as between the atoms. Most metals' empty p shells aren't projected on, so their neighbours' counts and shares take in part of that weight.", "The empty d shell of Sr is projected on for the shares, and not for the counts.", "The d shell of Sr is wide enough to take in part of the neighbours' states, so its weight at the Fermi level can be too high."], "values": {"filled_shells": {"Ni 3d": {"electrons_per_atom": 9.0, "centre_eV": -1.46, "lower_mark_eV": -2.6, "upper_mark_eV": -0.7}, "Ga 4s": {"electrons_per_atom": 1.1, "centre_eV": -7.23, "lower_mark_eV": -11.2, "upper_mark_eV": -2.3}, "Ga 4p": {"electrons_per_atom": 2.2, "centre_eV": -4.45, "lower_mark_eV": -10.0, "upper_mark_eV": -1.0}, "Ge 4s": {"electrons_per_atom": 1.4, "centre_eV": -8.71, "lower_mark_eV": -11.4, "upper_mark_eV": -2.9}, "Ge 4p": {"electrons_per_atom": 3.0, "centre_eV": -3.5, "lower_mark_eV": -7.7, "upper_mark_eV": -0.9}}, "states_at_the_fermi_level_per_eV_per_atom": 0.32, "mean_states_per_eV_per_atom_in_ranges_from_the_fermi_level": {"−1.5 to 0 eV": 0.67, "−0.3 to 0 eV": 0.4, "0 to 0.3 eV": 0.31, "0 to 1.5 eV": 0.38}, "shares_at_the_fermi_level_percent": {"Ge 4p": 34, "Ni 3d": 18, "Ga 4p": 15, "Sr 4d": 13, "Ge 4s": 7, "Ga 4s": 7, "the rest": 6}, "states_at_the_fermi_level_per_eV_per_atom_of_its_element": {"Sr 4d": 0.2, "Ni 3d": 0.57, "Ga 4s": 0.069, "Ga 4p": 0.16, "Ge 4s": 0.058, "Ge 4p": 0.27}}, "structure": {"cell": {"a": 4.468, "c": 10.203}, "sites": [["Sr", "2g", 0, 0.5, 0.2414], ["Ni", "1a", 0, 0, 0], ["Ga", "1b", 0.5, 0.5, 0], ["Ga", "2g", 0, 0.5, 0.6312], ["Ge", "1c", 0.5, 0.5, 0.5], ["Ge", "1d", 0, 0, 0.5], ["Ge", "2g", 0, 0.5, 0.8801]], "relaxed_in": "r²SCAN", "starting_structure": "a calculated one from the Alexandria database"}, "ground_state": {"method": "r²SCAN", "program": "our DFT code", "energy_above_hull_meV_per_atom": 137, "magnetic_order": "none"}, "notes_on_the_results": {"notes": ["Within 1.5 eV of the Fermi level the density of states, per eV and atom and averaged over about 0.1 eV, is highest (1.27) at −1.35 eV. It stays above half of that from −1.58 to −0.83 eV, which reaches beyond those 1.5 eV. Within 1.5 eV of the Fermi level it is lowest (0.27) at +0.55 eV."]}, "run_times": {"this_property": ["Our DFT code, r²SCAN single point with density of states, 2 runs (10 atoms, 256 k-points, 1,575-point k-mesh for the density of states): 44 to 46 s each on 16 vCPUs (Intel Xeon).", "Of these, the runs added for the analysis of the shells (methods run: r²SCAN) used 12 vCPU-minutes.", "Of these, the runs added for the analysis of the Fermi level (methods run: r²SCAN) used 12 vCPU-minutes.", "A calculation may also rest on runs that weren't added for it."]}}